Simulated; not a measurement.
{"property": "adsorption energy", "adsorbate": "EtSH", "adsorbate_name": "ethanethiol", "adsorbate_formula": "C2H6S", "surface": "bare Ag(111)", "series": ["Adsorption of EtSH on the close-packed faces of bare metals, changing the metal"], "definition": "The energy of the slab with one adsorbate, less those of the relaxed clean slab and the free adsorbate, so that a negative one means binding. It has no zero-point, thermal or spin–orbit term.", "method": "Plane-wave PAW DFT, with a dipole correction and Gaussian smearing of 0.2 eV, extrapolated to none. r²SCAN+rVV10 relaxed the slabs at a cutoff of 570 eV with a shifted 2×2 mesh, and their energies are single points with a shifted 4×4 mesh. rev-vdW-DF2 and vdW-DF2 each relaxed the lowest structure and its references again, with no search of its own (so a looser form may be lower in it) and with the slab scaled to its own lattice, at 510 eV (570 for vdW-DF2). The free adsorbate is in a box, at Γ with 0.01 eV of smearing, relaxed from a conformer that the learned potential OrbMol chose. The DFT code's cutoffs are the middle of a smooth edge, and its single points have its search for lower electronic states. The slab's runs have no spin.", "slab": "The slab was cut from the bulk crystal, with 4 atomic layers. The lowest 2 are held at the bulk's places. Its cell has 64 Ag, and one adsorbate on one side, which is 0.87 per nm².", "search": "The learned potential PET-MAD with D3 and another learned potential proposed poses from 240 starts and 48 further moves. DFT took a few steps in 10 trials, and went on to relax 4. The search was for the whole molecule, and didn't look for its reactions, whose products may lie much lower. Starts were put in contact, so a barrier may lie between the gas and a structure here.", "known_errors": "Against 16 measured energies of NH₃ and small organic molecules on Cu, Ag, Au and Pt, r²SCAN+rVV10 failed our check. It missed them by 0.22 eV on average (31% of their mean), always binding too strongly, and changes between like cases by 0.22 eV (42%). The other methods' errors in the energies were 11% in rev-vdW-DF2, 34% in vdW-DF2 and 55% in RPBE (4 cases). Against the RPA on its own structures, on Cu, Ru, Mo and TiN, r²SCAN+rVV10 bound molecules more strongly by 0.42 eV on average (44%, in 38 cases), and atoms and radicals by 0.45 eV (12%, in 17). rev-vdW-DF2 did so by 21% and 13%. In 70 random cases, two searches that were at least as thorough as this one differed by over 0.05 eV in five (by up to 1.2 eV, or about 50%), and in a sixth only one of them found a minimum with the molecule whole. So a lower structure is missed in a few per cent or more. In 25 cases, 1.3 to 2 times the area moved the energy by 0.02 eV on average (1%), and 0.19 at most. On ten metallic faces two more held layers moved CO's and O's energies by 0.06 eV on average (2%), and by 0.13 at most.", "adsorption_energy_eV": {"r²SCAN+rVV10": -0.72, "rev-vdW-DF2": -0.59, "vdW-DF2": -0.44}, "agreement": "The 3 functionals agree on the sign. They span 0.28 eV, or 39% of r²SCAN+rVV10's value.", "log10_of_the_desorption_rate_per_s": {"about": "Only an estimate, which takes the binding energy for the barrier. Its prefactor of 1e16 per second is assumed, and could be off by two or three powers of ten. Each 0.1 eV of error in the energy is about another, and r²SCAN+rVV10 mostly binds too strongly, so the true rate is probably higher, and may lie outside the range. A reaction may come first.", "150 °C": {"r²SCAN+rVV10": 7, "range_over_the_functionals": [7, 11]}, "300 °C": {"r²SCAN+rVV10": 10, "range_over_the_functionals": [10, 12]}}, "in_r²SCAN+rVV10": {"geometry": {"about": "A bond here is a distance within 0.4 Å of the sum of two covalent radii, or 0.3 Å with H.", "binding": "Its S is bonded to 1 Ag of the surface.", "bonds_to_the_surface": {"adsorbate S (which had bonds to 1 C and 1 H) to surface Ag": {"ang": [2.66], "bond_index_ICOBI": [0.16]}}, "height_of_its_lowest_S_over_the_outermost_Ag_ang": 2.71, "its_most_changed_bonds_free_and_adsorbed_ang": {"S–C": [[1.822, 1.833]]}, "angles_free_and_adsorbed_deg": {"at its bonded S": [[96.6], [97.6]]}, "largest_move_in_the_slab_but_for_H_ang": {"Ag": 0.06}, "shortest_distance_to_its_periodic_images_ang": 7.22}, "parts_of_the_energy_eV": {"straining_the_slab": 0.02, "straining_the_adsorbate": 0.03, "joining_the_two_in_those_shapes": -0.77}, "rVV10's_term_within_the_whole_eV": -0.33, "bader_charges_e": {"net_on_the_adsorbate's_atoms": 0.08, "at_its_closest_bonds_before_and_after": {"adsorbate S (which had bonds to 1 C and 1 H)": [0.0, 0.01], "surface Ag": [-0.02, 0.06]}}, "dipole_of_the_free_adsorbate_debye": 1.72, "work_function_clean_and_covered_eV": [4.51, 3.83], "d_band_centre_of_the_clean_site_from_the_fermi_level_eV": {"Ag": -4.39}, "other_relaxed_structures": [{"binding": "Its S is bonded to 1 Ag of the surface.", "closest_bonds": ["adsorbate S (which had bonds to 1 C and 1 H) to surface Ag, 2.64 Å"], "energy_from_the_same_zero_eV": -0.69}], "structure": {"about": "In Å, from the slab's nearest atom, with z along the outward normal.", "cell_ang": [[11.53, 0.0, 0.0], [-5.765, 9.985, 0.0], [0.0, 0.0, 28.0]], "adsorbate": ["C -0.53 0.26 3.53", "C -1.76 1.12 3.35", "S -3.14 0.08 2.74", "H 0.31 0.88 3.86", "H -0.69 -0.54 4.25", "H -0.23 -0.20 2.58", "H -2.08 1.56 4.30", "H -1.59 1.92 2.63", "H -4.09 1.03 2.72"], "nearest_atoms_of_the_slab": ["Ag 0.00 0.00 0.00", "Ag -2.90 0.00 0.09", "Ag -1.45 2.52 0.00", "Ag -4.35 2.52 0.01", "Ag -5.81 0.00 0.01", "Ag -1.45 -2.51 0.01", "Ag 1.43 -2.50 0.03", "Ag -4.36 -2.51 0.02", "Ag 2.86 0.00 0.03", "Ag 1.43 2.50 0.03"]}}, "as_the_other_functionals_relaxed_it": {"rev-vdW-DF2": {"lattice_longer_by_percent": 0.8, "bond_from_its_S_to_Ag_ang": 2.68}, "vdW-DF2": {"lattice_longer_by_percent": 6.2, "binding": "Its S is near enough to the surface's Ag for a long or partial bond.", "distance_from_its_S_to_Ag_ang": 2.95}}, "orbital_levels_from_the_vacuum_eV": {"about": "An empty level within 1.2 eV of the vacuum is left out.", "r²SCAN+rVV10": {"free_adsorbate": {"highest_filled": -5.78}}}, "runs_below": "They are those on the slab with its adsorbate, and any that ran out of memory. The references' had like inputs, and are left out with their warnings. The first steps were stopped after six on purpose, which the DFT code can call a failure.", "run_times": ["relaxations with a learned potential, and not DFT (73 atoms): 25 s on one shared H100.", "search for poses with the learned potential PET-MAD-S 1.6.0 and D3 (73 atoms): 1,193 s on 16 vCPUs (AMD EPYC).", "r²SCAN+rVV10 first steps from several poses in the DFT code, 3 runs (73 atoms): 1,109 to 2,346 s each on 8 vCPUs (Intel Xeon).", "r²SCAN+rVV10 relaxation, 4 runs (73 atoms): 112 to 588 s each on 8 vCPUs (AMD EPYC, Intel Xeon).", "r²SCAN+rVV10 single point, 4 runs (73 atoms): 276 to 3,002 s each on 16 vCPUs (AMD EPYC, Intel Xeon).", "rev-vdW-DF2 relaxation (73 atoms): 271 s on 8 vCPUs (AMD EPYC).", "rev-vdW-DF2 single point (73 atoms): 132 s on 16 vCPUs (Intel Xeon).", "vdW-DF2 relaxation (73 atoms): 2,528 s on 8 vCPUs (Intel Xeon).", "vdW-DF2 single point (73 atoms): 116 s on 16 vCPUs (AMD EPYC)."]}